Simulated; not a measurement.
{"formula": "CoIrGa2", "space_group": "Fm-3m", "property": "magnetocrystalline anisotropy and orbital moments", "method": {"name": "r²SCAN with spin–orbit coupling, in the projected form, by second variation, summed by tetrahedra", "program": "dft", "known_error": "On 20 ferromagnetic metals in our tests, given their measured structures and orders, it had the measured easy direction for 16 and the anisotropy constant within a factor of two for 10, but another order can reverse its sign. r²SCAN has no unique form for spins that can tilt. On 60 random magnets with small cells, in the DFT code but with smearing, older PAW data and coarser k-meshes, the spin–orbit part in its multicollinear form, which we trust less, differed from the projected form's by a median of 21%, and had the other sign for 6. In the projected form, second variation came within 10% of self-consistent runs for 56 of the 58 of those that had both."}, "notes": ["With so heavy an element, second variation can be a third off a self-consistent result.", "The anisotropy is for 0 K, and includes the dipolar energy. We haven't tested the orbital moments against measurements.", "The remaining notes are on the crystal's structure and ground state.", "r²SCAN puts the magnetic metals Cr, Fe and Co too low in energy beside many of their compounds, so one that has been made can seem unstable, most of all where that element is among its competing phases.", "r²SCAN can give a metal moments that are too large, or that the real one lacks, and can choose the wrong order."], "values": {"anisotropy_constant_MJ_per_m3": -7.12, "anisotropy_energy_meV_per_magnetic_atom": -2.3, "easy_plane_at_right_angles_to": "c", "direction_is_clear_of_the_k_point_error": true, "orbital_moments_μB": {"spins along c": {"Co": 0.005, "Ir": 0.011}, "spins along a": {"Co": 0.04, "Ir": 0.013}}}, "structure": {"cell": {"a": 5.93}, "sites": [["Co", "4a", 0, 0, 0], ["Ir", "4b", 0.5, 0.5, 0.5], ["Ga", "8c", 0.25, 0.25, 0.25]], "relaxed_in": "r²SCAN", "starting_structure": "a calculated one from the Materials Project"}, "ground_state": {"method": "r²SCAN", "program": "dft", "energy_above_hull_meV_per_atom": 33, "magnetic_order": "antiferromagnetic"}, "notes_on_the_results": {"notes": ["In the calculated order, spins are opposed in 2/3 of the Co–Co pairs at 4.19 Å and in none at 5.93 Å. The real crystal's pattern can be another.", "Spin–orbit coupling is added to the collinear state by second variation. In r²SCAN the spin moments within atomic spheres are Co ±1.25 μB.", "The spins lie in the plane at right angles to c. Along c they cost 2.32 meV per magnetic atom more, so K = −7.12 MJ/m³, to within about 0.32 from the k-points and how they are summed. The order has less symmetry than the crystal, and this is for the domain whose spins are reversed by the shortest step along [011] and kept by that along [110].", "In meV per magnetic atom, the energy along a less that along c is made of −2.38 from spin–orbit coupling in second variation with smearing, +0.06 from removing the smearing and +0.00 from the dipolar fields between the atoms (without a sample's shape). Half the change in each element's spin–orbit energy is Co −0.18, Ir −2.28, Ga −0.02. That splits what two elements cause together equally between them, and would add up to the first part if second order were exact.", "Orbital moments are means over a site's atoms, projected on orthogonalised (Löwdin) atomic orbitals, in second variation, and positive where parallel to the atom's spin.", "The dipolar part is summed over the spin density of the run without spin–orbit coupling. It leaves out each atom's field on itself, taking an atom to be all the points that lie nearest to it.", "In its projected form, r²SCAN sees the spin density only along the direction that is being tested, so a tilt of the spins away from that direction has no exchange field.", "The finest k-mesh has 4,536 points. The directions' energies are summed on it by tetrahedra, which have no smearing but converge more slowly with the k-mesh. The density, the spin and orbital moments and the elements' shares have a Gaussian smearing of 0.1 eV. The PAW data and the cutoff, of 627 eV, are the defaults of the DFT code."]}, "run_times": {"this_property": ["r²SCAN single point (8 atoms, 567 k-points, spin-polarised): 25 s on 4 vCPUs (Intel Xeon).", "NumPy and SciPy, dipolar sum over the spin density: 4 s on 4 vCPUs (Intel Xeon).", "r²SCAN single point with force-theorem magnetic anisotropy, continued from the converged state (8 atoms, 567 k-points, 4,536-point k-mesh for the non-self-consistent bands, spin-polarised): 5.8 min on 4 vCPUs (Intel Xeon).", "Together these used 25 vCPU-minutes."]}}